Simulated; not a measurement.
{"formula": "Na4PbGe2Te6", "space_group": "C2", "property": "effective masses", "method": {"name": "r²SCAN+rVV10 without spin–orbit coupling or phonons, as the bare bands' conductivity masses, averaged over each edge's carriers at 300 K", "program": "The DFT code and BoltzTraP2 26.3.1", "known_error": "Without spin–orbit coupling, masses in compounds of Tl, Pb, Bi, Po or At can be far off, and in our tests on two lead chalcogenides were about four times the measured ones or more."}, "notes": ["A carrier's mass is the harmonic mean over directions.", "The distance to the next band is the least at one k-point, among the states within 0.1 eV of the edge.", "Spin–orbit coupling on its heavy atoms can change the masses markedly.", "Coordinates of k are in the reciprocal axes of the conventional cell.", "The remaining notes are on the crystal's structure and ground state.", "Without spin–orbit coupling, the gap in r²SCAN+rVV10 of a compound of Pb, Bi or Po can be far wider than the real one, as it is in PbTe and Bi₂Te₃.", "With spin–orbit coupling a gap in r²SCAN+rVV10 is usually too narrow, so it needn't be nearer the real one than the gap without."], "structure": {"cell": {"a": 7.626, "b": 13.206, "c": 8.425, "beta": 107.54}, "sites": [["Na", "2a", 0, 0, 0], ["Na", "2a", 0, 0.3264, 0], ["Na", "2a", 0, 0.6642, 0], ["Na", "2b", 0, 0.4964, 0.5], ["Pb", "2b", 0, 0.1637, 0.5], ["Ge", "4c", 0.05, 0.8304, 0.6522], ["Te", "4c", 0.2413, 0.8315, 0.2527], ["Te", "4c", 0.2458, 0.9911, 0.7494], ["Te", "4c", 0.2409, 0.6676, 0.7461]], "relaxed_in": "r²SCAN+rVV10", "starting_structure": "a guess, made by putting other elements into another crystal's structure, and relaxing or resizing it with learned potentials"}, "values": {"electron_mass_mₑ": 0.51, "electron_masses_by_direction_mₑ": {"at 6° from the normal to the ab plane": 0.84, "across that direction": 0.42}, "electron_density_of_states_mass_mₑ": 0.8, "effective_density_of_conduction_states_at_300_K_per_cm3": 1.8e+19, "conduction_bottom_at": "near k = (0.63, 0, −0.01)", "distance_to_the_next_conduction_band_eV": 0.65, "hole_mass_mₑ": 1.1, "hole_masses_by_direction_mₑ": {"at 15° from [101]": 0.65, "along b": 1.2, "at 9° from [10−1]": 2.5}, "hole_density_of_states_mass_mₑ": 3.0, "effective_density_of_valence_states_at_300_K_per_cm3": 1.3e+20, "valence_top_at": "near k = (0.19, 0.17, 0.34)", "distance_to_the_next_valence_band_eV": 0.3}, "ground_state": {"method": "r²SCAN+rVV10", "program": "dft", "energy_above_hull_meV_per_atom": 0, "magnetic_order": "none"}, "run_times": {"this_property": ["r²SCAN+rVV10 single point with band energies, 5 runs (13 atoms, 3×3×3 k-mesh): from 23 s (bands at 52 k-points) to 55 s (bands at 272 k-points) on 16 vCPUs, summing to 3.5 min.", "r²SCAN+rVV10 single point with band energies (13 atoms, 3×3×3 k-mesh, bands at 2 k-points): 21 s on 4 vCPUs (AMD EPYC).", "BoltzTraP2, band interpolation and Boltzmann transport (13 atoms, 4 bands, 550 irreducible k-points): 6 s on 4 vCPUs (Intel Xeon).", "Together these used 58 vCPU-minutes."]}}